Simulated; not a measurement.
{"formula": "InAl4Sb5", "space_group": "Imm2", "property": "refractive index and optical absorption", "method": {"name": "r²SCAN+rVV10 by independent particles, moved to HSE06's gap, without excitons, local fields, phonons or spin–orbit coupling", "program": "dft", "known_error": "In our tests on 54 crystals with direct gaps over 1.2 eV, it missed the refractive index measured below the gap by 3% on average, while Abbe numbers were about a quarter too high, and absorption near the edge was often only half the measured."}, "notes": ["If p, d or f levels of Sb form a band edge, spin–orbit coupling mixes them, which can brighten a weak or forbidden transition, though not one that parity forbids, and can shrink the spread between polarisations.", "The onsets share the error of HSE06's gap. In our tests on 150 semiconductors to which it gave 1 to 4 eV, HSE06 missed the measured gap by 0.3 eV on average, and was up to about 1 eV too narrow in ionic ones.", "Coordinates of k are in the reciprocal axes of the conventional cell.", "The remaining notes are on the crystal's structure and ground state.", "The gap in r²SCAN+rVV10 is typically 20 to 30% too narrow, by our tests.", "With spin–orbit coupling a gap in r²SCAN+rVV10 is usually too narrow, so it needn't be nearer the real one than the gap without."], "caution": "Some of these results are doubtful; see the notes after them.", "structure": {"cell": {"a": 4.402, "b": 22.027, "c": 6.228}, "sites": [["In", "2a", 0, 0, 0], ["Al", "4d", 0, 0.2022, 0.0002], ["Al", "4d", 0, 0.3975, 0.9989], ["Sb", "2b", 0, 0.5, 0.2243], ["Sb", "4d", 0, 0.1053, 0.2563], ["Sb", "4d", 0, 0.3, 0.2546]], "relaxed_in": "r²SCAN+rVV10", "starting_structure": "a calculated one, made by putting other elements into a structure from the Materials Project or the Crystallography Open Database and relaxing it with the learned potential PET-OMat"}, "values": {"refractive_index_at_long_wavelengths": 3.22, "electronic_permittivity": 10.3, "refractive_index_at_589_nm": 3.89, "refractive_index_at_589_nm_by_polarisation": {"along a": 3.87, "along b": 3.9, "along c": 3.89}, "birefringence_at_long_wavelengths": 0.017, "birefringence_at_589_nm": 0.029, "abbe_number": null, "onset_of_direct_absorption_at_1_per_μm_eV": 2.01, "onset_above_band_gap_eV": 0.41, "onset_of_direct_absorption_at_10_per_μm_eV": 2.55, "direct_absorption_at_589_nm_per_μm": 1.9, "efficiency_of_an_ideal_solar_cell_0.5_μm_thick_by_direct_absorption_percent": 17.7}, "ground_state": {"method": "r²SCAN+rVV10", "program": "dft", "energy_above_hull_meV_per_atom": 3, "magnetic_order": "none"}, "notes_on_the_results": {"notes": ["Every transition is moved up by 0.33 eV, which makes the least direct gap 1.68 eV, as in HSE06. The band gap in HSE06 is 1.60 eV, and without phonons nothing is absorbed between the two.", "The transition across r²SCAN+rVV10's least direct gap, at the zone-boundary point k = (0, 1, 0), is weak: its Kane energy 2|p|²/m is 0.08 eV, as a mean over polarisations (0.23 along a, 0.00 along b and 0.00 along c). The first transition at that point whose mean Kane energy is 1 eV or more lies 1.07 eV higher.", "Direct absorption that is under 1 per μm, but can still matter in a thick piece, begins at the least direct gap of 1.68 eV.", "Some polarisation reaches 1 per μm at 1.94 eV, and at 2.05 eV all of them do, a spread of 0.11 eV. By axis, it is first reached at 1.94 eV along a, 2.03 eV along b and 2.05 eV along c.", "Up to 9 eV, the mean ε₂, smoothed, has a peak of 31 at 4.2 eV.", "Light of 589 nm lies above the direct gap, so the index there is the real part of a complex one, which we haven't tested and which can change fast with the wavelength. The mean index rises by 0.7379 from 656 to 486 nm, for an Abbe number of 3.9, which doesn't count, since the crystal absorbs at or near those wavelengths.", "Sunlight (AM1.5G) offers 25.4 mA/cm² above the band gap of 1.60 eV, of which a film 500 nm thick on a mirror, with no reflection at its front, absorbs 14.9. With only the radiative loss of a perfect absorber with that gap, a film's efficiency would be 17.7%.", "Spin–orbit coupling, which is left out, narrows the least direct gap by 0.07 eV, and may move the onsets by as much."]}, "run_times": {"this_property": ["HSE06 single point with band energies (10 atoms, 64 k-points, bands at 3 k-points): 2.9 min on 16 vCPUs (AMD EPYC).", "r²SCAN+rVV10 single point with independent-particle optics, 2 runs (10 atoms, 64 k-points): 56 s (1 k-point for the optics, 17 empty bands) and 3.5 min (54 empty bands) on 4 vCPUs (Intel Xeon).", "Together these used 64 vCPU-minutes."]}}